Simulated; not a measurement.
{"fragment": "CH3CH2CHC", "formula": "C4H6", "face": "CoSi(100)", "about": "Part of a network of reactions for the thermal atomic layer deposition of CoSi on itself. The slab was cut from the crystal at rev-vdW-DF2's lattice (a = 4.419 Å), and is 7.5 Å thick, with its lowest 50% of atoms held and Co and Si outermost. In rev-vdW-DF2 it had the lowest surface energy, by only 1 to 3%, of 29 endings of 6 low-index faces that aren't polar, each in its smallest cell, at chemical potentials midway between those of the film's equilibria with its two neighbouring solids. In rev-vdW-DF2's tests of this slab with Cl, CO and an adatom, a finer k-mesh than the energies' moved an energy of adsorption by up to 0.008 eV (0.5%), a wider cell (where the site was the same) by 0.005 eV (0.3%), and more held layers by 0.01 eV (0.7%), where the percentages are of those energies' mean size. The clean slab has no moment in rev-vdW-DF2, but r²SCAN+rVV10 has a magnetic state that is 20 meV an atom lower, which isn't used.", "method": "Plane-wave PAW DFT. rev-vdW-DF2 made the structures and vibrations, from starts that learned potentials proposed, and r²SCAN+rVV10, optB88-vdW and RPBE are single points on those structures. optB88-vdW is close kin to rev-vdW-DF2, so their agreement shows little, and RPBE has no dispersion, so it binds large fragments too weakly. A star marks what is adsorbed. Each fragment is alone in its cell on a clean face, where a film that grows is crowded and rough. Energies are electronic, with no zero-point energy unless they say so. The slab is Co48Si48, with its lowest 48 atoms held, in a cell of 1.17 nm² by 25 Å, with a dipole correction. Its k-mesh is 2×2 shifted for structures and 3×3 for energies, which are extrapolated from a Gaussian smearing of 0.2 eV. Each energy had a search for lower electronic states. rev-vdW-DF2's also tested for a magnet, and the other methods have spin only where it found one. Free molecules and solids were relaxed in rev-vdW-DF2 too, in cells and meshes of their own, and each method has one cutoff for them and the slab. Atoms count as bonded within 1.22 times the sum of their covalent radii plus 0.1 Å, and hollows of different stacking aren't told apart. Wavenumbers are with the slab held still, so by the reduced mass the stretch of a bond to one of its atoms is too low, by up to about half where that atom is much the lighter.", "search": "The learned potential PET-MAD relaxed 112 starts, which were made by docking it at random sites. It then tried 64 changes to the lowest. Another learned potential relaxed 144 more starts. DFT relaxed 5 of the proposed structures.", "known_errors": ["Against 9 binding energies of H, O and small molecules on Ru, Rh and Ir, derived from measurements, the mean absolute error was 0.33 eV (29% of the mean size) in rev-vdW-DF2, 0.49 (43%) in r²SCAN+rVV10, 0.33 (29%) in optB88-vdW and 0.29 (25%) in RPBE. In rev-vdW-DF2, all of them were too strong. RPBE's error is mostly that of NH₃ and two alkanes, which it binds too weakly or not at all. In rev-vdW-DF2, 7 differences between them of over 0.2 eV (0.61 on average) were 25% off, and 100% had the right sign. So rev-vdW-DF2 missed our pass mark (0.2 eV and 25%, with differences under 50% off and 85% right in sign). Trends between faces are barely tested. No measured case had a halogen, a precursor or a large ligand, or was on Mo or a compound.", "A random 75 early fragments were searched again, about three times as hard and from another seed. In rev-vdW-DF2 that found a state over 0.1 eV lower (3% of a mean formation energy) in 6 of them, by at most 0.8 eV. The larger ones among them had had about 50 to 65 starts on PET-MAD, where later ones have 112."], "formation_energy_eV": {"reaction": "4 CH4(g) → CH3CH2CHC* + 5 H2(g)", "rev-vdW-DF2": 3.37, "r²SCAN+rVV10": 3.73, "optB88-vdW": 3.36, "RPBE": 4.63, "range": "1.27 eV, 34% of their mean size (0.37 eV without RPBE)", "signs": "agree"}, "in_rev-vdW-DF2": {"bonded": "C to 2 Co and 1 Si; C to 1 Co", "bonds_to_the_slab_Å": {"C1–Si(s)": [1.81], "C1–Co(s)": [1.95, 2.0], "C2–Co(s)": [2.15]}, "own_bonds_Å": {"C1–C2": 1.39, "C2–C4": 1.51, "C4–C7": 1.53}, "bader_charge_e": -1.06, "bader_charges_e": {"C1": -1.07, "C2": -0.07, "C4": 0.06, "C7": 0.03}, "work_function_eV": {"clean": 4.79, "with_it": 4.51}, "d_band_centre_of_the_bonded_atoms_when_clean_eV": -1.2, "largest_move_of_a_slab_atom_Å": 0.39, "wavenumbers_cm-1": "49 78 108 191 232 253 383 467 519 579 757 816 879 1013 1038 1093 1227 1244 1294 1357 1411 1424 1438 1442 2889 2928 2943 2962 2988 3011", "poses_and_their_eV_above_it_on_the_structures_mesh": [["C to 2 Co and 1 Si; C to 1 Co", 0.0], ["C to 2 Co and 1 Si; C to 1 Co", 0.03], ["C to 2 Co and 1 Si; C to 1 Co", 0.15], ["C to 2 Co and 1 Si; C to 1 Co", 0.2], ["C to 1 Co and 2 Si; C to 1 Co", 0.27]], "structure_Å": "C1 0.00 0.00 0.90; C2 0.82 -0.49 1.92; H3 1.76 0.04 2.15; C4 0.31 -1.36 3.05; H5 -0.60 -1.89 2.72; H6 -0.01 -0.68 3.87; C7 1.35 -2.34 3.59; H8 0.96 -2.88 4.46; H9 2.27 -1.82 3.89; H10 1.62 -3.08 2.82; Co(s) 0.31 1.12 -0.72; Si(s) -1.59 -0.32 0.10; Co(s) 1.03 -1.37 -0.03"}, "run_times": ["a search for a fragment's poses with the learned potential PET-MAD (106 atoms): 1,045 s on 16 vCPUs (AMD EPYC).", "relaxations with a learned potential, and not DFT (106 atoms): 36 s on one shared H100.", "rev-vdW-DF2 relaxation of a slab, 6 runs (96 to 106 atoms): 26 to 216 s each on 16 vCPUs (AMD EPYC).", "rev-vdW-DF2 single point on a slab, with a search for lower electronic states, 3 runs (96 to 106 atoms): 18 to 657 s each on 16 vCPUs (AMD EPYC).", "r²SCAN+rVV10 single point on a slab, with a search for lower electronic states, 2 runs (96 to 106 atoms): 173 to 186 s each on 16 vCPUs (AMD EPYC).", "optB88-vdW single point on a slab, with a search for lower electronic states, 2 runs (96 to 106 atoms): 42 to 81 s each on 16 vCPUs (AMD EPYC).", "RPBE single point on a slab, with a search for lower electronic states, 2 runs (96 to 106 atoms): 36 to 77 s each on 16 vCPUs (AMD EPYC).", "rev-vdW-DF2 force constants of an adsorbate by finite differences in the DFT code, 2 runs (106 atoms): 774 to 1,193 s each on 16 vCPUs (AMD EPYC, Intel Xeon)."]}